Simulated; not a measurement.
{"formula": "Co2Rh4Pt3", "space_group": "C2/m", "property": "electric field gradients and quadrupole couplings", "method": {"name": "r²SCAN", "program": "dft", "known_error": "These runs use the DFT code's usual PAW data, as the ground state did."}, "notes": ["The gradients are for atoms at rest. Vzz is the tensor's principal value of largest size. A coupling is the size of eQVzz/h, for the isotope's tabulated quadrupole moment Q (Stone, IAEA, INDC(NDS)-0833, 2021). A site's number counts its element's sites in the structure's order.", "Spin–orbit coupling is left out, which can move the gradients at and beside Pt. In our tests it moved some heavy elements' by next to nothing, and Bi's in Bi₂Se₃ by over half.", "The gradients are those of the magnetic state, whose order, uneven filling of the orbitals or slight distortion can give a site a gradient or an asymmetry that the structure's symmetry forbids. Where it makes a site's atoms differ, the largest is given. An NQR line leaves out the hyperfine field of that order, which would split it.", "The remaining notes are on the crystal's structure and ground state.", "r²SCAN puts the magnetic metals Cr, Fe and Co too low in energy beside many of their compounds, so one that has been made can seem unstable, most of all where that element is among its competing phases.", "r²SCAN can give a metal moments that are too large, or that the real one lacks, and can choose the wrong order."], "caution": "Some of these results are doubtful; see the notes after them.", "values": {"sites": {"Co": {"Vzz_1e21_V_per_m2": 4.14, "asymmetry": 0.62, "isotope": "59Co", "quadrupole_coupling_size_MHz": 42.0, "highest_NQR_line_MHz": 8.64}, "Rh1": {"Vzz_1e21_V_per_m2": 0.84, "asymmetry": 0.81}, "Rh2": {"Vzz_1e21_V_per_m2": 0.46, "asymmetry": 0.43}, "Pt1": {"Vzz_1e21_V_per_m2": -3.07, "asymmetry": 0.76, "Vzz_axis": "at 46° to its shortest bond (to Rh)"}, "Pt2": {"Vzz_1e21_V_per_m2": 1.59, "asymmetry": 0.34, "Vzz_axis": "at 44° to its shortest bond (to Co)"}}}, "structure": {"cell": {"a": 11.387, "b": 3.829, "c": 6.004, "beta": 108.22}, "sites": [["Co", "4i", 0.3276, 0, 0.9976], ["Rh", "4i", 0.2218, 0, 0.3249], ["Rh", "4i", 0.4426, 0, 0.6718], ["Pt", "2a", 0, 0, 0], ["Pt", "4i", 0.115, 0, 0.6737]], "relaxed_in": "r²SCAN", "starting_structure": "a calculated one from the Alexandria database"}, "ground_state": {"method": "r²SCAN", "program": "dft", "energy_above_hull_meV_per_atom": 37, "magnetic_order": "ferromagnetic"}, "notes_on_the_results": {"notes": ["By Löwdin's projections in the DFT code, Pt1's d orbitals hold 8.88 electrons, and dxy + dx²−y² − (dxz + dyz)/2 − dz² is +0.07, with z along the axis of Vzz; Pt2's d orbitals hold 8.93 electrons, and dxy + dx²−y² − (dxz + dyz)/2 − dz² is −0.02, with z along the axis of Vzz. These counts move charge from anions to cations, so they compare only between sites with like neighbours, and to about 0.03 electron. A positive imbalance makes Vzz more positive, but uneven p orbitals, which aren't counted, often outweigh it.", "The gradient at Pt1 and Pt2 is what is left of large parts that cancel.", "At Co, Rh1 and Rh2, a coarser mesh of k-points may change the gradient by up to a quarter, or by 0.04 × 10²¹ V/m² where it is small.", "We haven't compared a gradient at Pt1 and Pt2 with measurement, so the known error doesn't cover it.", "Where the asymmetry is near 1, Vzz's sign and axis say little."]}, "run_times": {"this_property": ["r²SCAN single point with electric field gradients (9 atoms, 3,402 k-points, spin-polarised): 4.6 min on 16 vCPUs (Intel Xeon).", "r²SCAN single point with electric field gradients on a coarser k-mesh as a check (9 atoms, 1,617 k-points, spin-polarised): 3.5 min on 16 vCPUs (Intel Xeon).", "r²SCAN single point (9 atoms, 864 k-points, spin-polarised): 80 s on 16 vCPUs (AMD EPYC).", "Together these used 2.5 vCPU-hours."]}}